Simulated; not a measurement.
{"formula": "Ag5Ga3", "space_group": "Pmm2", "property": "Bader charges", "method": {"name": "r²SCAN, with Bader's analysis of the density", "program": "our DFT code", "known_error": "In our tests on over 100 crystals, our DFT code's and VASP's mean charges of an element differed by 0.01 e in the median, and by about 0.3 e at most, in perchlorates, where our DFT code's match a calculation with all the electrons."}, "notes": ["Sites are numbered by element in the order of the structure's list, and are given only where an element's atoms differ by 0.05 e or more.", "A Bader charge is not an oxidation state: in a salt it's usually smaller, and in an alloy it also counts how the atoms share the space.", "Our own script averages the atoms' charges, and gives any maximum of the density on a bond between two like atoms of a non-metal or metalloid to those atoms.", "Electrons between the atoms, as in an electride, count as an atom's unless the density has a maximum there."], "structure": {"cell": {"a": 2.868, "b": 5.762, "c": 8.238}, "sites": [["Ag", "1a", 0, 0, 0], ["Ag", "1a", 0, 0, 0.486], ["Ag", "1b", 0, 0.5, 0.4832], ["Ag", "2h", 0.5, 0.2495, 0.7431], ["Ga", "1b", 0, 0.5, 0.986], ["Ga", "2h", 0.5, 0.2529, 0.2363]], "relaxed_in": "r²SCAN", "starting_structure": "a calculated one from the Alexandria database"}, "values": {"mean_charges_e": {"Ag": -0.07, "Ga": 0.11}, "charges_of_unlike_sites_e": {"Ag1": -0.14, "Ag2": -0.05, "Ag3": -0.06, "Ag4": -0.04}, "mean_basin_volumes_Å3": {"Ag": 17.5, "Ga": 16.2}}, "ground_state": {"method": "r²SCAN", "program": "our DFT code", "energy_above_hull_meV_per_atom": 51, "magnetic_order": "none"}, "run_times": {"this_property": ["Our DFT code, r²SCAN single point with Bader charges (8 atoms, 630 k-points): 48 s on 4 vCPUs (AMD EPYC)."]}}